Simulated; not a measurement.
{"formula": "Cu3Zn(OH)6Cl2", "space_group": "R-3m", "property": "electronic permittivity and Born charges", "method": {"name": "HSE06 perturbation theory, with the ions held, on the structure from r²SCAN, in its magnetic order and averaged over that order's domains", "program": "dft", "known_error": "In our tests of HSE06 on 15 magnetic insulators, beside four in which it gave no value or didn't finish, the electronic permittivity was typically 6% from the measured one, and no crystal's mean error was much over 10%, except in two compounds of Eu, whose values were 20 and 51% too high, but no tested crystal was molecular or hydrogen-bonded."}, "notes": ["The indices and the reflectance, at normal incidence, hold well below the gap and above the vibrations, and the polarisability is by Clausius and Mossotti's relation. A single permittivity is a mean over directions, and the single index and the reflectance follow from the mean electronic permittivity. The principal indices are listed lowest first, and the birefringence is their spread.", "Tensors have x along a and y in the plane of a and b, and a Born tensor is that of the atom at its site's listed position, with a row for each direction of the field.", "The structure's stability wasn't tested in HSE06.", "The remaining notes are on the crystal's structure and ground state.", "r²SCAN can choose the wrong magnetic order, or give one to a crystal that really has none."], "caution": "Some of these results are doubtful; see the notes after them.", "structure": {"cell": {"a": 6.863, "c": 13.907}, "sites": [["Cu", "9d", 0.5, 0, 0.5], ["Zn", "3a", 0, 0, 0], ["O", "18h", 0.1265, 0.8735, 0.1067], ["H", "18h", 0.1319, 0.8681, 0.5888], ["Cl", "6c", 0, 0, 0.3112]], "relaxed_in": "r²SCAN", "starting_structure": "a measured one from the Crystallography Open Database"}, "values": {"electronic_permittivity": 3.22, "refractive_index": 1.79, "principal_refractive_indices": [1.779, 1.802, 1.802], "birefringence": 0.023, "reflectance_below_the_gap": 0.081, "electronic_polarisability_Å3_per_formula_unit": 19.2, "electronic_permittivity_tensor": [[3.25, 0, 0], [0, 3.25, 0], [0, 0, 3.16]], "born_charges_e": [{"site": "Cu", "mean": 2.02, "tensor": [[1.93, 0, 0], [0, 2.32, -0.41], [0, -0.24, 1.8]]}, {"site": "Zn", "mean": 2.21, "tensor": [[1.94, 0, 0], [0, 1.94, 0], [0, 0, 2.74]]}, {"site": "O", "mean": -1.5, "tensor": [[-1.47, -0.09, 0.11], [-0.09, -1.58, -0.07], [0.3, -0.17, -1.45]]}, {"site": "H", "mean": 0.56, "tensor": [[0.7, -0.29, -0.37], [-0.29, 0.36, 0.21], [-0.44, 0.26, 0.62]]}, {"site": "Cl", "mean": -1.31, "tensor": [[-1.19, 0, 0], [0, -1.19, 0], [0, 0, -1.56]]}]}, "ground_state": {"method": "r²SCAN", "program": "dft", "energy_above_hull_meV_per_atom": 0, "magnetic_order": "antiferromagnetic"}, "notes_on_the_results": {"notes": ["Where the gap without exact exchange is narrow or closed, as it is here, HSE06's electronic permittivity can be far off.", "The remaining notes are on the crystal's structure and ground state.", "Learned potentials relaxed some other structures of this formula and put them higher, and DFT didn't calculate them, so one may still be lower.", "A non-collinear magnetic order, of which none was calculated, is likely to be lower.", "In its magnetic order, a distortion strains the crystal by up to 0.3% and shifts atoms by up to 0.02 Å, which is averaged out in the structure that is given.", "Without a U, the gap in r²SCAN of a compound with moments on an open d shell can be several times too narrow."]}, "run_times": {"this_property": ["HSE06 single point (36 atoms, 24 k-points, spin-polarised): 55 s on 16 vCPUs (AMD EPYC).", "HSE06 DFPT permittivity and Born charges with their ground state (36 atoms, 24 k-points, further k-points of its own for the field's response, spin-polarised): 6.3 min on 32 vCPUs (AMD EPYC).", "Together these used 3.6 vCPU-hours."]}}